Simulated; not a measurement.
{"formula": "NaPdCl4", "space_group": "P2_1/c", "property": "relaxed structure and formation energy", "method": {"name": "r²SCAN+rVV10", "program": "dft", "known_error": "On layered crystals in our tests, it missed measured formation enthalpies by 0.08 eV per atom and volumes by 1.9% on average. Its competing phases and elements may have used any of our builds. Put on one zero, their energies agreed within 0.13 meV per atom in nine of ten, but about one magnetic run in fifty ended in another state."}, "notes": ["A learned potential took the relaxation's first steps, and DFT finished it. No distortion of lower symmetry was looked for, except any that an order of spins or orbitals brings, so the crystal may be unstable against one.", "The hull is built from a list of measured and predicted phases of these elements, in the same method. Most of those were relaxed by a learned potential and then loosely by DFT, which in a few left the potential's cell as it was.", "In our tests the cohesive energies of 22 transition metals missed by 0.4 eV per atom on average, and a compound carries its elements' errors in proportion.", "A label such as Cl1 counts that element's sites, in the structure's order.", "The formation energy is relative to bcc Na, fcc Pd (ferromagnetic in r²SCAN+rVV10, unlike the real metal; the moments lower that metal by about 10 meV per Pd atom) and Cl₂ molecules.", "Our list of phases has no other structure of this formula, so none was compared.", "Its gap is called direct or indirect in the zone of the magnetic cell, which is 4 times as large as the crystal's primitive cell and folds its bands.", "Without a U, the gap in r²SCAN+rVV10 of a compound with moments on an open d shell can be several times too narrow.", "r²SCAN+rVV10 can choose the wrong magnetic order, or give one to a crystal that really has none."], "values": {"formation_energy_eV_per_atom": -1.133, "energy_above_hull_meV_per_atom": 39, "cohesive_energy_eV_per_atom": 2.94, "band_gap_eV": 0.9, "gap_is_direct": false, "least_direct_gap_eV": 0.93, "density_g_per_cm3": 3.28, "volume_Å3_per_atom": 22.9, "magnetic_order": "antiferromagnetic", "kind_of_order_is_decided_in_this_method": true, "net_moment_μB_per_formula_unit": 0.0, "dimensions_of_bonding": 2, "is_polar": false, "nearest_neighbours_Å": {"Pd–Cl": 2.33, "Na–Cl": 2.74}, "neighbours": {"Na": "6 Cl (4 at 2.74 and 2 at 2.76 Å) [NaCl₆ octahedron, angles 75 to 105°]", "Pd": "6 Cl (2 at 2.33, 2 at 2.36 and 2 at 2.62 Å)", "Cl1": "1 Pd at 2.33 Å and 2 Na at 2.74 Å", "Cl2": "2 Pd at 2.36 and 2.62 Å and 1 Na at 2.76 Å"}, "shortest_distances_of_other_pairs_Å": {"Na–Na": 3.73, "Pd–Pd": 3.73, "Na–Pd": 3.83}, "lowest_mixture_of_other_formulas": [{"formula": "Na2PdCl6", "space_group": "P2_1/c", "share_of_atoms": 0.75, "formation_energy_eV_per_atom": -1.325, "structure_is_from": "Alexandria"}, {"formula": "PdCl2", "space_group": "P2_1/c", "share_of_atoms": 0.25, "formation_energy_eV_per_atom": -0.712, "structure_is_from": "the Materials Project"}], "energy_above_that_mixture_meV_per_atom": 39}, "structure": {"cell": {"a": 6.701, "b": 3.73, "c": 11.39, "beta": 105.17}, "sites": [["Na", "2a", 0, 0, 0], ["Pd", "2d", 0.5, 0, 0.5], ["Cl", "4e", 0.1636, 0.0003, 0.375], ["Cl", "4e", 0.4133, 0.5455, 0.6223]], "relaxed_in": "r²SCAN+rVV10", "before_relaxation": {"source": "a calculated one from the Alexandria database", "space_group": "P2_1/c", "cell": {"a": 6.877, "b": 3.82, "c": 12.335, "beta": 105.85}, "sites": [["Na", "2a", 0, 0, 0], ["Pd", "2d", 0.5, 0, 0.5], ["Cl", "4e", 0.1646, 0.0003, 0.3866], ["Cl", "4e", 0.4215, 0.552, 0.615]]}}, "notes_on_the_results": {"notes": ["Through its 6 Cl, Na shares edges with 2 Na and 4 Pd. Through its 6 Cl, Pd shares edges with 4 Na and 2 Pd.", "The strongest bonds, judged by their lengths, form layers, and the shortest contact between those is Cl–Cl at 3.39 Å."]}, "run_times": {"relaxation_and_ground_state": ["The learned potential PET-MAD, first guess at the structure, which DFT may not use (12 atoms): 8 s on 4 vCPUs (AMD EPYC).", "r²SCAN+rVV10 single point, 5 runs (12 atoms): from 8 s (48 k-points, light settings) to 18 s (36 k-points, spin-polarised) on 4 vCPUs (Intel Xeon), summing to 62 s.", "r²SCAN+rVV10 single point, 18 runs (spin-polarised): from 3 s (12 atoms, 96 k-points, light settings) to 45 s (48 atoms, 24 k-points, light settings) on 16 vCPUs, summing to 3.6 min.", "r²SCAN+rVV10 relaxation, 5 runs (spin-polarised): from 8 s (12 atoms, 150 k-points, 2 steps) to 39 s (48 atoms, 36 k-points, 5 steps) on 16 vCPUs, summing to 96 s.", "r²SCAN+rVV10 single point with band energies, 2 runs (48 atoms, 36 k-points, spin-polarised): 1.7 min (bands at 110 k-points) and 2.5 min (bands at 90 k-points) on 16 vCPUs.", "Together these used 2.6 vCPU-hours."]}}